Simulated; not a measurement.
{"formula": "Rh2ZnIn", "space_group": "Fm-3m", "property": "Bader charges", "method": {"name": "r²SCAN, with Bader's analysis of the density", "program": "our DFT code", "known_error": "In our tests on over 100 crystals, our DFT code's and VASP's mean charges of an element differed by 0.01 e in the median, and by about 0.3 e at most, in perchlorates, where our DFT code's match a calculation with all the electrons."}, "notes": ["A Bader charge is not an oxidation state: in a salt it's usually smaller, and in an alloy it also counts how the atoms share the space.", "Our own script averages the atoms' charges, and gives any maximum of the density on a bond between two like atoms of a non-metal or metalloid to those atoms.", "Electrons between the atoms, as in an electride, count as an atom's unless the density has a maximum there."], "structure": {"cell": {"a": 6.201}, "sites": [["Rh", "8c", 0.25, 0.25, 0.25], ["Zn", "4a", 0, 0, 0], ["In", "4b", 0.5, 0.5, 0.5]], "relaxed_in": "r²SCAN", "starting_structure": "a calculated one from the Open Quantum Materials Database"}, "values": {"mean_charges_e": {"Rh": -0.59, "Zn": 0.46, "In": 0.73}, "mean_basin_volumes_Å3": {"Rh": 17.2, "Zn": 11.3, "In": 14.0}}, "ground_state": {"method": "r²SCAN", "program": "our DFT code", "energy_above_hull_meV_per_atom": 0, "magnetic_order": "none"}, "run_times": {"this_property": ["Our DFT code, r²SCAN single point with Bader charges (4 atoms, 15×15×15 k-mesh): 10 s on 4 vCPUs (AMD EPYC)."]}}